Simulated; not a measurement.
{"fragment": "NH2NH", "formula": "H3N2", "covered_by": "Me-amd*, 5 in the cell, or 3.1 a nm²", "abbreviations": {"Me-amd": "N,N'-dimethylacetamidinate, C4H9N2"}, "face": "Ru(0001)", "about": "Part of a network of reactions for the thermal atomic layer deposition of Ru on itself. The slab was cut from the crystal at rev-vdW-DF2's lattice (a = 2.711, c = 4.276 Å), and is 6.4 Å thick, with its lowest 50% of atoms held. In rev-vdW-DF2's tests of this slab with Cl, CO and an adatom, a finer k-mesh than the energies' moved an energy of adsorption by up to 0.01 eV (0.5%), a wider cell (where the site was the same) by 0.01 eV (0.6%), and more held layers by 0.07 eV (3.3%), where the percentages are of those energies' mean size.", "method": "Plane-wave PAW DFT in our DFT code. rev-vdW-DF2 made the structures and vibrations, from starts that learned potentials proposed, and r²SCAN+rVV10, optB88-vdW and RPBE are single points on those structures. optB88-vdW is close kin to rev-vdW-DF2, so their agreement shows little. RPBE has no dispersion, so it binds large fragments too weakly, to the slab and to each other. A star marks what is adsorbed. Energies are electronic, with no zero-point energy unless they say so. PET-MAD ran with D3 dispersion. The slab is Ru100, with its lowest 50 atoms held, in a cell of 1.59 nm² by 25 Å, with a dipole correction. Its k-mesh is 2×2 shifted for structures and 3×3 shifted for energies, which are extrapolated from a Gaussian smearing of 0.2 eV. Each energy had a search for lower electronic states. rev-vdW-DF2's also tested for a magnet, and the other methods have spin only where it found one. In a bond or a structure the slab's atoms are marked (s) and the layer's (l), and z is from the slab's highest atom under the layer alone. Atoms count as bonded within 1.22 times the sum of their covalent radii plus 0.1 Å, and hollows of different stacking aren't told apart. Wavenumbers are with the slab held still, so by the reduced mass the stretch of a bond to one of its atoms is too low, by up to about half where that atom is much the lighter. The layer is held still too, so the stretch of a heavy atom's bond to one of its light atoms can be several times too low. The layer's copies are spectators, and whatever the equation names is added to them. Every structure has that same count, which stay whole on the slab but are arranged anew, and its energy is taken against the layer alone, as its own search arranged it, which needn't be the lowest way. What is added can squeeze the spectators into the rest of a small cell, which can cost more than on a wide face at this coverage. Only a metal atom that is added, bare or in a complex, may bond to spectators, and not if one of its ligands is their like. Any other bond to one counts as another species, and so as another step. Whether such a layer would form, or last at a process's temperature, isn't tested here.", "the_layer_alone_in_rev-vdW-DF2": {"copies_by_their_bonds": {"N to 1 Ru (×2)": 3, "N to 1 Ru; N to 2 Ru": 2}}, "known_errors": ["Against 9 binding energies of H, O and small molecules on Ru, Rh and Ir, derived from measurements, the mean absolute error was 0.33 eV (29% of the mean size) in rev-vdW-DF2, 0.49 (43%) in r²SCAN+rVV10, 0.33 (29%) in optB88-vdW and 0.29 (25%) in RPBE. In rev-vdW-DF2, all of them were too strong. RPBE's error is mostly that of NH₃ and two alkanes, which it binds too weakly or not at all. In rev-vdW-DF2, 7 differences between them of over 0.2 eV (0.61 on average) were 25% off, and 100% had the right sign. So rev-vdW-DF2 missed our pass mark (0.2 eV and 25%, with differences under 50% off and 85% right in sign). Trends between faces are barely tested. No measured case had a halogen, a precursor or a large ligand, or was on Mo or a compound.", "That check is of clean faces. Among spectators only two values were checked, water's binding among O on Ru and CO's barrier to burning among O on Rh (with 0.44 of a layer, against the measured 0.5), and the mean absolute error was 0.18 eV (20% of the mean size) in rev-vdW-DF2, 0.33 (37%) in r²SCAN+rVV10, 0.18 (21%) in optB88-vdW and 0.27 (30%) in RPBE. These are too few for a pass.", "A lower arrangement may exist. A fragment that is no step's reactant has seldom had such a start.", "Of 161 random states and tops on covered faces, a search twice as long from another seed found one lower by over 0.1 eV for 29 (18%), by 1.12 eV at most, and only a higher one for 25. It found one for 1 of the 2 that had none.", "In 14 random cases with no spin in the narrower cells, VASP's r²SCAN+rVV10 gave the saddles' heights over their two ends within 0.008 eV of this program's on average (1.0% of their mean size), and 0.04 eV at worst."], "search": "The learned potential PET-MAD relaxed 73 starts, and then 32 changes to the lowest. Another learned potential relaxed the lowest again. DFT relaxed 3 of the proposed structures.", "reaction": "2 NH3(g) → NH2NH* + 1.5 H2(g)", "its_energy_eV": {"covered": {"rev-vdW-DF2": 0.94, "r²SCAN+rVV10": 0.96, "optB88-vdW": 0.93, "RPBE": 2.37, "range": "1.44 eV, 111% of their mean size (0.03 eV without RPBE)", "signs": "agree"}, "clean": {"rev-vdW-DF2": 0.04, "r²SCAN+rVV10": 0.05, "optB88-vdW": 0.08, "RPBE": 1.09}}, "rise_from_the_clean_face_eV": {"rev-vdW-DF2": 0.9, "r²SCAN+rVV10": 0.91, "optB88-vdW": 0.85, "RPBE": 1.29, "range": "0.44 eV, 45% of their mean size (0.06 eV without RPBE)", "signs": "agree"}, "in_rev-vdW-DF2": {"bonded": "N to 2 Ru; N to 1 Ru", "bonded_on_the_clean_face": "N to 2 Ru; N to 1 Ru", "bonds_to_the_slab_Å": {"N1–Ru(s)": [2.11, 2.14], "N3–Ru(s)": [2.17]}, "own_bonds_Å": {"N1–H2": 1.03, "N1–N3": 1.45, "N3–H4": 1.03, "N3–H5": 1.03}, "bader_charge_e": -0.33, "bader_charges_e": {"N1": -0.71, "H2": 0.33, "N3": -0.69, "H4": 0.35, "H5": 0.39}, "work_function_eV": {"the_layer_alone": 2.63, "with_it": 2.53}, "wavenumbers_cm-1": "218 277 332 383 479 580 683 882 988 1189 1285 1512 3264 3293 3361", "to_the_nearest_spectators_Å": ["H2–H(l) 1.99", "H5–C(l) 2.07", "H4–H(l) 2.29"], "structure_Å": "N1 0.00 0.00 1.58; H2 0.01 -0.60 2.42; N3 -0.15 1.39 1.94; H4 -1.05 1.57 2.39; H5 0.65 1.73 2.50; Ru(s) -1.26 -0.23 -0.09; Ru(s) 1.37 -0.20 -0.06; Ru(s) 0.00 2.15 -0.09; H(l) -1.45 -1.53 3.39; C(l) 1.96 3.31 2.76; H(l) -2.93 0.34 2.78"}, "notes": ["Some of the clean face's values are from a cell of another width."], "run_times": ["a search for a fragment's layers with the learned potential PET-MAD (220 atoms): 5,787 s on 16 vCPUs (AMD EPYC).", "anneals by molecular dynamics, and relaxations with a learned potential, and not DFT (175 atoms): 136 s on one shared H100.", "relaxations with a learned potential, and not DFT, 2 runs (175 to 180 atoms): 2 to 3 s each on one shared H100.", "rev-vdW-DF2 relaxation of a slab in our DFT code, 7 runs (175 to 180 atoms): 212 to 501 s each on 16 vCPUs (AMD EPYC).", "rev-vdW-DF2 single point on a slab in our DFT code, with a search for lower electronic states, 3 runs (175 to 180 atoms): 58 to 1,103 s each on 16 vCPUs (AMD EPYC).", "a search for a fragment's poses with the learned potential PET-MAD (105 atoms): 155 s on 16 vCPUs (AMD EPYC).", "a search for a fragment's poses among spectators with the learned potential PET-MAD (180 atoms): 1,661 s on 16 vCPUs (Intel Xeon).", "r²SCAN+rVV10 single point on a slab in our DFT code, with a search for lower electronic states, 2 runs (175 to 180 atoms): 311 to 328 s each on 16 vCPUs (AMD EPYC).", "optB88-vdW single point on a slab in our DFT code, with a search for lower electronic states, 2 runs (175 to 180 atoms): 117 to 135 s each on 16 vCPUs (AMD EPYC).", "RPBE single point on a slab in our DFT code, with a search for lower electronic states, 2 runs (175 to 180 atoms): 86 to 93 s each on 16 vCPUs (AMD EPYC).", "rev-vdW-DF2 force constants of an adsorbate by finite differences in our DFT code (180 atoms): 1,459 s on 16 vCPUs (Intel Xeon)."]}